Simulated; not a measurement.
{"material": "Fm-3m Ir(111) on P6₃/mmc Lu(0001)", "family": "joints between two conductors", "design": {"substrate": "Lu", "film": "Ir", "fit": 1}, "method": "One abrupt interface between two stoichiometric slabs in vacuum, at 0 K, with the film strained to the substrate. Indices are on the axes of each space group's standard setting. Each crystal was relaxed beforehand in r²SCAN+rVV10 in VASP. The learned potential PET-MAD ranked its faces and endings, and with D3 chose the arrangement, and but for magnetic metals and some other magnets set the film's thinning and inner displacements and each slab's far face, which DFT holds as they are. r²SCAN+rVV10 in our DFT code (PAW, 480 eV, dipole correction) relaxed up to 6 Å on each side of the interface, and the same atoms of each slab alone, for up to three pairs of endings. The values are those of the pair with the highest work of separation less the cost of its two cuts, which is the potential's less what the bare slabs gain in DFT.", "check_against_measurements": {"summary": "The works were compared with published values for 30 pairs. The 6 pairs of solid elements, whose values rest on estimated surface energies, were 0.27 J/m² off (root mean square), but the 24 of a metal on a carbide, nitride or boride, mostly measured as liquid drops and then raised by 28% (the median by which the solid metals' calculated surface energies exceed their liquids' measured surface tensions), were 1.3 J/m² too high on average, and their differences hardly beat predicting none (1.15 against 1.26 J/m²). The work functions of 41 faces, nearly all of elements, were 0.31 eV off, and 0.11 eV too low on average. Works between other compounds, and the distance, are unchecked. About a fifth of the library was added after this comparison: most of its magnets, ordered alloys and semimetals, every crystal of over 24 atoms, and those with Pr, Nd or a noble gas.", "properties": {"work of separation": {"bar": "missed, with an error in a change of 1.18 J/m², against a bar of 0.45 and 1.44 for predicting no change", "least_change_taken_as_resolved": "1.45 J/m²"}, "contact potential": {"bar": "missed, with an error in a change of 0.41 eV, against a bar of 0.30 and 0.82 for predicting no change", "least_change_taken_as_resolved": "0.45 eV"}}}, "known_limit": "Where our DFT code holds a lanthanide's 4f shell in the core, it uses pslibrary's PAW files with an added f projector. That projector was set by agreement with VASP, so a repeat in VASP isn't wholly independent.", "warnings": ["The 4f electrons of Lu are held in the core, as for a trivalent atom, by pslibrary's PAW files with an added f projector that was set by agreement with VASP.", "Nothing tests how far the two crystals would react in time, or whether this interface could be grown. Other faces, endings or oxygen contents can give very different values."], "substrate": {"formula": "Lu", "space_group": "P6_3/mmc", "lattice_lengths_A": [3.5, 3.5, 5.46], "face": "(0001)", "cells_in_the_ending": 1, "outer_planes_before_relaxing": "Lu, Lu at 2.7 Å", "bare_work_function_eV": 3.58}, "film": {"formula": "Ir", "space_group": "Fm-3m", "lattice_lengths_A": [3.833, 3.833, 3.833], "face": "(111)", "cells_in_the_ending": 1, "outer_planes_before_relaxing": "Ir, Ir at 2.2 Å", "note": "The lattice lengths are the unstrained crystal's, and the bare levels the strained film's.", "bare_work_function_eV": 5.64}, "fit": "7 cells of Ir(111) on 4 of Lu(0001), with [3-1-2] along [11-20], in 42.4 Å² and 62 atoms; the film is strained by −2.4% and −2.4% in the plane and +1.3% along its normal", "values": {"work_of_separation_J_per_m2": 5.21, "shortest_distance_across_A": 2.53, "contact_potential_eV": 2.06}, "standard_errors": {}, "definitions": {"work_of_separation_J_per_m2": "The energy to part the interface into two relaxed slabs, with the film still strained.", "shortest_distance_across_A": "The shortest distance between an atom of the substrate and one of the film.", "contact_potential_eV": "The film's work function less the substrate's, on the bare faces that join."}, "search": ["the learned potential PET-MAD, with D3's dispersion, relaxed 32 placings, and has a work of separation of 4.98 J/m² for this one", "Lu ends, before relaxing and in one cell of its face, in Lu, Lu at 2.7 Å"], "other_endings": [], "bonding": "shortest distance across 2.53 Å (Ir–Lu, the film's atom first); contacts within 1.17 times their covalent radii and 0.7 Å of both atoms' shortest: Ir–Lu 28.3 per nm² at 2.53–3.22 Å", "structure": {"cell_A": [[7.0, 0.0, 0.0], [-3.5, 6.062, 0.0], [0.0, 0.0, 38.4]], "symbols": "Lu Lu Lu Lu Lu Lu Lu Lu Lu Lu Lu Lu Lu Lu Lu Lu Lu Lu Lu Lu Ir Ir Ir Ir Ir Ir Ir Ir Ir Ir Ir Ir Ir Ir Ir Ir Ir Ir Ir Ir Ir Ir Ir Ir Ir Ir Ir Ir Ir Ir Ir Ir Ir Ir Ir Ir Ir Ir Ir Ir Ir Ir", "substrate_atoms": 20, "positions_from_the_learned_potential_A": [[1.75, 1.0, 7.03], [-0.0, 2.02, 9.65], [1.75, 1.01, 12.37], [-0.02, 2.03, 15.01], [1.73, 1.0, 17.8], [-0.0, 4.03, 7.03], [-1.75, 5.05, 9.65], [0.0, 4.04, 12.37], [-1.77, 5.06, 15.03], [-0.06, 4.02, 17.81], [5.25, 1.0, 7.03], [3.5, 2.02, 9.65], [5.25, 1.01, 12.37], [3.5, 2.04, 15.04], [5.27, 0.99, 17.82], [3.5, 4.03, 7.03], [1.75, 5.05, 9.65], [3.5, 4.04, 12.37], [1.75, 5.05, 15.05], [3.51, 3.93, 17.9], [2.97, 5.71, 31.37], [-2.53, 5.42, 29.17], [0.47, 0.8, 26.95], [2.97, 5.71, 24.71], [-2.52, 5.44, 22.52], [0.43, 0.77, 20.17], [0.47, 4.84, 31.37], [1.97, 4.56, 29.17], [1.47, 6.0, 26.95], [0.46, 4.84, 24.7], [1.95, 4.54, 22.53], [1.46, 5.95, 20.24], [2.47, 3.11, 31.37], [3.97, 2.82, 29.17], [3.47, 4.27, 26.95], [2.46, 3.1, 24.7], [3.98, 2.81, 22.51], [3.48, 4.27, 20.46], [-2.03, 3.98, 31.37], [-0.53, 3.69, 29.17], [-1.03, 5.13, 26.95], [-2.02, 3.97, 24.7], [-0.53, 3.69, 22.42], [-1.06, 5.16, 20.07], [-0.03, 2.25, 31.37], [1.47, 1.96, 29.17], [0.97, 3.4, 26.95], [-0.03, 2.24, 24.67], [1.47, 1.94, 22.43], [1.02, 3.39, 20.19], [1.97, 0.51, 31.37], [3.47, 0.23, 29.17], [2.97, 1.67, 26.95], [1.97, 0.52, 24.7], [3.46, 0.22, 22.44], [3.01, 1.69, 20.08], [4.47, 1.38, 31.37], [5.97, 1.09, 29.17], [5.47, 2.54, 26.95], [4.47, 1.37, 24.7], [5.95, 1.1, 22.44], [5.46, 2.58, 20.04]], "relaxed_positions_A": [[1.75, 1.0, 7.03], [-0.0, 2.02, 9.65], [1.75, 1.01, 12.37], [0.0, 2.01, 15.02], [1.77, 1.0, 17.88], [-0.0, 4.03, 7.03], [-1.75, 5.05, 9.65], [0.0, 4.04, 12.37], [-1.75, 5.04, 15.06], [-0.04, 4.02, 17.91], [5.25, 1.0, 7.03], [3.5, 2.02, 9.65], [5.25, 1.01, 12.37], [3.51, 2.02, 15.06], [5.26, 1.05, 17.92], [3.5, 4.03, 7.03], [1.75, 5.05, 9.65], [3.5, 4.04, 12.37], [1.75, 5.04, 15.08], [3.53, 4.0, 17.97], [2.97, 5.71, 31.44], [-2.53, 5.42, 29.24], [0.47, 0.8, 27.02], [2.97, 5.72, 24.77], [-2.52, 5.44, 22.57], [0.43, 0.78, 20.22], [0.47, 4.85, 31.44], [1.97, 4.56, 29.24], [1.47, 6.0, 27.02], [0.46, 4.85, 24.77], [1.96, 4.55, 22.59], [1.45, 5.94, 20.27], [2.47, 3.11, 31.44], [3.97, 2.83, 29.24], [3.47, 4.27, 27.02], [2.47, 3.11, 24.78], [3.98, 2.82, 22.57], [3.48, 4.27, 20.48], [-2.03, 3.98, 31.44], [-0.53, 3.69, 29.24], [-1.03, 5.13, 27.02], [-2.03, 3.98, 24.77], [-0.52, 3.69, 22.51], [-1.06, 5.17, 20.1], [-0.03, 2.25, 31.44], [1.47, 1.96, 29.24], [0.97, 3.4, 27.02], [-0.03, 2.25, 24.76], [1.47, 1.94, 22.52], [1.02, 3.38, 20.29], [1.97, 0.52, 31.44], [3.47, 0.23, 29.24], [2.97, 1.67, 27.02], [1.97, 0.52, 24.78], [3.46, 0.23, 22.5], [3.02, 1.69, 20.15], [4.47, 1.38, 31.44], [5.97, 1.09, 29.24], [5.47, 2.54, 27.02], [4.47, 1.38, 24.77], [5.95, 1.1, 22.51], [5.46, 2.58, 20.17]], "largest_force_eV_per_A": 0.028}, "run_times": ["structure search with the learned potential PET-MAD and D3 (62 atoms): 99 s on 16 vCPUs (AMD EPYC).", "r²SCAN+rVV10 relaxation of a slab in our DFT code, 2 runs (20 to 62 atoms): 41 to 606 s each on 16 vCPUs (AMD EPYC, Intel Xeon).", "r²SCAN+rVV10 single point of a slab in our DFT code, 2 runs (20 to 62 atoms): 31 to 377 s each on 16 vCPUs (AMD EPYC).", "r²SCAN+rVV10 relaxation of a slab in our DFT code (42 atoms): 43 s on 16 vCPUs (AMD EPYC).", "r²SCAN+rVV10 single point of a slab in our DFT code (42 atoms): 56 s on 16 vCPUs (AMD EPYC)."]}